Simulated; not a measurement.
{"formula": "Si", "space_group": "Fd-3m", "property": "the optical frequencies, with the atoms that move in each", "method": {"name": "lattice dynamics at Γ, starting from the crystal as relaxed in revPBE+D3", "program": "our DFT code", "run_in": "revPBE+D3", "as_run": ["Our DFT code calculated the vibrations at Γ by perturbation theory in revPBE+D3, for the relaxed crystal."], "in_general": "The harmonic frequencies at the zone centre of the primitive cell are calculated in the ground state's own method and magnetic order, for a metal or an insulator. They leave out the longitudinal shift, anharmonicity and the rest of the zone, so they can't show that a crystal is stable. Against 15 or more crystals' measurements, r²SCAN's and HSE06's highest frequency was typically 2 or 3% off, more if soft. Our DFT code gives the force constants, or VASP the forces on displaced atoms, from which our own scripts take them. The scripts impose the crystal's symmetry and the acoustic sum rule, and find the modes."}, "notes": ["Our DFT code calculated the vibrations at Γ by perturbation theory in revPBE+D3, for the relaxed crystal."], "caution": "Some of these results are doubtful; see the notes after them.", "values": {"lowest_optical_vibration_at_Γ_in_cm⁻¹": 527, "highest_vibration_at_Γ_without_the_longitudinal_shift_in_cm⁻¹": 527}, "structure": {"origin_choice": 2, "cell": {"a": 5.394}, "sites": [["Si", "8a", 0.125, 0.125, 0.125]], "relaxed_in": "revPBE+D3", "starting_structure": "a measured one from the Crystallography Open Database"}, "notes_on_the_results": {"notes": ["Optical vibrations at Γ in cm⁻¹: 527 (×3).", "The root mean square of all the frequencies at Γ, with the three acoustic ones as zero, is 372 cm⁻¹."], "on_the_method": {"caveats": ["D3's coefficients change steeply with this crystal's size, which may have given it a false cell, energy, modulus or magnetic order."]}}, "run_times": {"this_calculation": ["Our DFT code, revPBE+D3 DFPT Γ-point phonons with their ground state (2 atoms, 7×7×7 k-mesh): 1 s on 4 vCPUs (Intel Xeon)."]}}